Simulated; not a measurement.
{"formula": "Cs3Rb2VF9", "space_group": "P-1", "property": "refractive index and optical absorption", "method": {"name": "r²SCAN+U by independent particles, moved to HSE06's gap, without excitons, local fields, phonons or spin–orbit coupling", "program": "dft", "known_error": "We have no test on magnets, and in our tests on 54 other crystals with direct gaps over 1.2 eV, it missed the refractive index measured below the gap by 3% on average."}, "notes": ["The onsets share the error of HSE06's gap. In our tests on 44 magnetic insulators of 3d metals, HSE06 missed the measured gap, mostly an edge of absorption, by 0.7 eV on average, and was usually too wide.", "Coordinates of k are in the reciprocal axes of the conventional cell.", "The remaining notes are on the crystal's structure and ground state.", "In our tests on five chlorides and bromides, the gap in r²SCAN with a U was up to 1.5 eV too narrow. We have tested no fluoride, whose gap may be several eV too narrow.", "r²SCAN+U can choose the wrong magnetic order, or give one to a crystal that really has none.", "A U can give moments to a compound with one d electron that really has none, as it does the metal SrVO₃, and VO₂, whose ions really pair.", "With a U, an order of the d orbitals can distort a crystal far more than it really does."], "caution": "Some of these results are doubtful; see the notes after them.", "structure": {"cell": {"a": 6.656, "b": 6.857, "c": 8.182, "alpha": 90.26, "beta": 90.76, "gamma": 118.9}, "sites": [["Cs", "1a", 0, 0, 0], ["Cs", "2i", 0.3437, 0.6788, 0.2542], ["Rb", "2i", 0.3271, 0.6657, 0.7828], ["V", "1b", 0, 0, 0.5], ["F", "1c", 0, 0.5, 0], ["F", "1d", 0.5, 0, 0], ["F", "1e", 0.5, 0.5, 0], ["F", "2i", 0.021, 0.8104, 0.65], ["F", "2i", 0.1186, 0.2292, 0.6568], ["F", "2i", 0.2924, 0.0882, 0.4276]], "relaxed_in": "r²SCAN+U (U = 1 eV on V)", "starting_structure": "a calculated one from the Alexandria database"}, "values": {"refractive_index_at_long_wavelengths": 1.49, "electronic_permittivity": 2.22, "refractive_index_at_589_nm": 1.5, "refractive_index_at_589_nm_by_polarisation": {"at 37° from b": 1.49, "at 7° from a": 1.5, "at 23° from c": 1.51}, "birefringence_at_long_wavelengths": 0.013, "birefringence_at_589_nm": 0.014, "abbe_number": 62, "onset_of_direct_absorption_at_1_per_μm_eV": 4.29, "onset_above_band_gap_eV": 0.88, "onset_of_direct_absorption_at_10_per_μm_eV": 6.66, "direct_absorption_at_589_nm_per_μm": 0, "efficiency_of_an_ideal_solar_cell_0.5_μm_thick_by_direct_absorption_percent": 0.0}, "ground_state": {"method": "r²SCAN+U", "program": "dft", "energy_above_hull_meV_per_atom": 33, "magnetic_order": "ferromagnetic", "kind_of_order_is_decided_in_this_method": false}, "notes_on_the_results": {"notes": ["Every transition is moved up by 1.91 eV, which makes the least direct gap 3.41 eV, as in HSE06. That is also its band gap.", "The transition across r²SCAN+U's least direct gap, at the zone-boundary point k = (0, 0.5, −0.5), is forbidden or nearly so: its Kane energy 2|p|²/m is under 0.01 eV. No transition at that point up to 3.0 eV higher has a mean Kane energy of 1 eV.", "Direct absorption that is under 1 per μm, but can still matter in a thick piece, begins at the least direct gap of 3.41 eV.", "Some polarisation reaches 1 per μm at 4.26 eV, and each has done so by 4.46 eV. But they don't all reach it at once until 6.67 eV.", "Up to 10 eV, the mean ε₂, smoothed by 0.1 eV, has peaks of 1.3 at 6.8 eV, 1.2 at 7.6 eV and 0.71 at 9.2 eV.", "The shift exceeds the gap that it corrects, so the strength of the absorption near the edge is uncertain. Where that absorption is strong, the index is uncertain too, even at long wavelengths. In a magnet one shift for all transitions is crude, and those within an ion's own shell, which colour many such crystals, are missing.", "The remaining notes are on the crystal's structure and ground state.", "The crystal's relaxation moved far from the starting structure.", "The crystal's relaxation began in space group P-3m1 with 15 atoms in the primitive cell, and didn't keep that symmetry.", "The magnetic order is undecided, since the lowest states are too close to rank with confidence."]}, "run_times": {"this_property": ["HSE06 single point with band energies (15 atoms, 24 k-points, bands at 5 k-points, spin-polarised): 86 s on 16 vCPUs (Intel Xeon).", "r²SCAN+U single point with independent-particle optics (15 atoms, 144 k-points, 36-point k-mesh for the optics, 128 bands, k·p interpolation between the k-points, spin-polarised): 54 s on 16 vCPUs (Intel Xeon).", "r²SCAN+U single point with independent-particle optics (15 atoms, 144 k-points, 1 k-point for the optics, 31 empty bands, spin-polarised): 2.0 min on 16 vCPUs (Intel Xeon).", "Together these used 69 vCPU-minutes."]}}